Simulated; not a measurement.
{"formula": "C14H18F4I2N2S2", "space_group": "P-1", "property": "Bader charges", "method": {"name": "r²SCAN+rVV10, with Bader's analysis of the density", "program": "our DFT code", "known_error": "In our tests on over 100 crystals, our DFT code's and VASP's mean charges of an element differed by 0.01 e in the median, and by about 0.3 e at most, in perchlorates, where our DFT code's match a calculation with all the electrons."}, "notes": ["Sites are numbered by element in the order of the structure's list, and are given only where an element's atoms differ by 0.05 e or more.", "A Bader charge is not an oxidation state: in a salt it's usually smaller, and in an alloy it also counts how the atoms share the space.", "Our own script averages the atoms' charges, and gives any maximum of the density on a bond between two like atoms of a non-metal or metalloid to those atoms.", "The values leave out spin–orbit coupling.", "The remaining notes are on the crystal's structure and ground state.", "In a crystal of molecules, the gap in r²SCAN+rVV10 was typically 35 to 45% narrower than by G₀W₀ in our tests."], "structure": {"cell": {"a": 5.131, "b": 6.005, "c": 15.119, "alpha": 100.48, "beta": 95.95, "gamma": 99.8}, "sites": [["C", "2i", 0.0199, 0.0087, 0.3495], ["C", "2i", 0.249, 0.9768, 0.2957], ["C", "2i", 0.2605, 0.4613, 0.3922], ["C", "2i", 0.314, 0.578, 0.943], ["C", "2i", 0.4067, 0.6966, 0.0311], ["C", "2i", 0.4118, 0.3803, 0.9131], ["C", "2i", 0.4647, 0.3856, 0.3334], ["H", "2i", 0.0534, 0.1469, 0.626], ["H", "2i", 0.0979, 0.5078, 0.3511], ["H", "2i", 0.1445, 0.9522, 0.6933], ["H", "2i", 0.1811, 0.8341, 0.2374], ["H", "2i", 0.3525, 0.6108, 0.4454], ["H", "2i", 0.3681, 0.6513, 0.6233], ["H", "2i", 0.4107, 0.933, 0.3392], ["H", "2i", 0.4771, 0.1517, 0.2182], ["H", "2i", 0.4569, 0.4739, 0.6994], ["N", "2i", 0.3429, 0.1848, 0.2614], ["S", "2i", 0.1196, 0.238, 0.4494], ["I", "2i", 0.037, 0.6939, 0.8563], ["F", "2i", 0.3171, 0.887, 0.0653], ["F", "2i", 0.3383, 0.2614, 0.8273]], "relaxed_in": "r²SCAN+rVV10", "starting_structure": "a measured one from the Crystallography Open Database"}, "values": {"mean_charges_e": {"C": 0.22, "H": 0.08, "N": -1.09, "S": -0.04, "I": 0.28, "F": -0.69}, "charges_of_unlike_sites_e": {"C1": -0.09, "C2": 0.36, "C3": -0.1, "C4": -0.15, "C5": 0.59, "C6": 0.58, "C7": 0.34, "H1": 0.06, "H2": 0.03, "H3": 0.04, "H4": 0.04, "H5": 0.07, "H6": 0.03, "H7": 0.01, "H8": 0.39, "H9": 0.03}, "mean_basin_volumes_Å3": {"C": 8.6, "H": 6.0, "N": 11.3, "S": 26.5, "I": 39.8, "F": 15.1}}, "ground_state": {"method": "r²SCAN+rVV10", "program": "our DFT code", "energy_above_hull_meV_per_atom": 273, "magnetic_order": "none"}, "notes_on_the_results": {"notes": ["The remaining notes are on the crystal's structure and ground state.", "Its volume ends 5% smaller than in the measured structure from which it began. The calculation leaves out thermal and zero-point expansion."]}, "run_times": {"this_property": ["Our DFT code, r²SCAN+rVV10 single point with Bader charges (42 atoms, 96 k-points): 34 s on 16 vCPUs (AMD EPYC)."]}}